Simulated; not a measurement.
{"formula": "LiIO2F2", "space_group": "Cmcm", "property": "orbital make-up of the electronic states", "method": {"name": "r²SCAN, with Löwdin's projections of the states", "program": "our DFT code", "known_error": "In our tests on 61 crystals, our DFT code and VASP agreed within 0.05 eV on a centre and 1 point on a share nine times in ten, but another choice of orbitals often changes a share by 10 to 60% of itself, and typically moves a centre by 0.1 eV, or by 0.3 for an early metal's d and 0.7 for a metal's p."}, "notes": ["Our DFT code projects the states on free atoms' orbitals, made orthogonal by Löwdin's method, and our own script averages over energy, so counts and shares are approximate.", "A shell's centre is the mean energy of the middle 80% of its filled states, over all its element's atoms, and its marks are the means around their 10% and 90% points. Its count includes its share of the bonds, so a formally empty shell has one too.", "What a shell has below the lowest energy that is counted, as in the 2s bands of N, O and F, is left out, so its count can be short.", "Energies are from the valence-band top, and states are counted down to −12 eV. A shell may have gaps between its marks, so its centre is a mean and needn't be a level. Weight in a distant band can pull a mark far out, and the centre too.", "The shares of the highest filled and the lowest empty state are means over any states that are degenerate with them. Those within 0.3 eV can differ, since a flatter band nearby can outweigh that state.", "The rest of the states lies in shells that aren't named, such as most elements' outer s, or in no orbital, as between the atoms. Most metals' empty p shells aren't projected on, so their neighbours' counts and shares take in part of that weight.", "These states are calculated without spin–orbit coupling, which would split I 5p.", "The remaining notes are on the crystal's structure and ground state.", "The gap of a halide in r²SCAN is typically 25 to 35% too narrow, by our tests."], "structure": {"cell": {"a": 6.733, "b": 6.62, "c": 7.134}, "sites": [["Li", "4a", 0, 0, 0], ["I", "4c", 0, 0.4594, 0.25], ["O", "8f", 0, 0.2915, 0.054], ["F", "8g", 0.1978, 0.9537, 0.25]], "relaxed_in": "r²SCAN", "starting_structure": "a calculated one, made by putting other elements into a structure from the Materials Project or the Crystallography Open Database and relaxing it with the learned potential PET-OMat"}, "values": {"filled_shells": {"I 5p": {"electrons_per_atom": 2.1, "centre_eV": -4.9, "lower_mark_eV": -7.2, "upper_mark_eV": -1.4}, "O 2p": {"electrons_per_atom": 5.0, "centre_eV": -1.81, "lower_mark_eV": -5.1, "upper_mark_eV": -0.4}, "F 2p": {"electrons_per_atom": 5.6, "centre_eV": -3.16, "lower_mark_eV": -5.7, "upper_mark_eV": -1.6}}, "shares_within_0.3_eV_of_the_valence_band_top_percent": {"O 2p": 71, "F 2p": 12, "I 5p": 6, "the rest": 11}, "shares_within_0.3_eV_of_the_conduction_band_bottom_percent": {"I 5p": 59, "F 2p": 19, "O 2p": 13, "the rest": 10}, "shares_of_the_highest_filled_state_percent": {"O 2p": 69, "F 2p": 14, "I 5p": 6, "the rest": 12}, "shares_of_the_lowest_empty_state_percent": {"I 5p": 60, "F 2p": 17, "O 2p": 13, "the rest": 10}}, "ground_state": {"method": "r²SCAN", "program": "our DFT code", "energy_above_hull_meV_per_atom": 0, "magnetic_order": "none"}, "run_times": {"this_property": ["Our DFT code, r²SCAN single point with density of states (12 atoms, 144 k-points, 1,152-point k-mesh for the density of states): 17 s on 16 vCPUs (Intel Xeon)."]}}